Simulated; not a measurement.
{"formula": "CsNa2PS4", "space_group": "I-42m", "property": "electric field gradients and quadrupole couplings", "method": {"name": "r²SCAN+rVV10", "program": "dft", "known_error": "In our tests on 74 crystals, 83 quadrupole couplings of various elements lay typically 10% from the measured ones, and within 25% four times in five, though small ones can be far off."}, "notes": ["The gradients are for atoms at rest. Vzz is the tensor's principal value of largest size. A coupling is the size of eQVzz/h, for the isotope's tabulated quadrupole moment Q (Stone, IAEA, INDC(NDS)-0833, 2021).", "The remaining notes are on the crystal's structure and ground state.", "The gap in r²SCAN+rVV10 is typically 20 to 30% too narrow, by our tests."], "structure": {"cell": {"a": 7.064, "c": 8.55}, "sites": [["Cs", "2a", 0, 0, 0], ["Na", "4d", 0, 0.5, 0.25], ["P", "2b", 0, 0, 0.5], ["S", "8i", 0.1702, 0.1702, 0.3656]], "relaxed_in": "r²SCAN+rVV10", "starting_structure": "a calculated one from the Alexandria database"}, "values": {"sites": {"Cs": {"Vzz_1e21_V_per_m2": -3.79, "asymmetry": 0.0, "isotope": "133Cs", "quadrupole_coupling_size_MHz": 0.314, "highest_NQR_line_MHz": 0.067}, "Na": {"Vzz_1e21_V_per_m2": 1.14, "asymmetry": 0.0, "Vzz_axis": "along c", "isotope": "23Na", "quadrupole_coupling_size_MHz": 2.86, "highest_NQR_line_MHz": 1.43}, "P": {"Vzz_1e21_V_per_m2": 0.157, "asymmetry": 0.0}, "S": {"Vzz_1e21_V_per_m2": 19.4, "asymmetry": 0.07, "isotope": "33S", "quadrupole_coupling_size_MHz": 32.5, "highest_NQR_line_MHz": 16.3}}}, "ground_state": {"method": "r²SCAN+rVV10", "program": "dft", "energy_above_hull_meV_per_atom": 25, "magnetic_order": "none"}, "run_times": {"this_property": ["r²SCAN+rVV10 single point with electric field gradients (8 atoms, 192 k-points): 9 s on 4 vCPUs (AMD EPYC)."]}}